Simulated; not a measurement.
{"series": "Adatoms on two layers of pseudomorphic Pd on Ru(0001)", "what_changes": "the adatom", "about": "These values are gathered from the members' own records, and the series may have further members that aren't given here. A pair of members is compared in the methods that have both. The methods disagree on it if two put it in opposite orders, each by more than any stated margin, and it's otherwise too close to tell if one is within that margin. Signs are counted likewise. A percentage is null where the mean size is within the margin. Agreement between methods doesn't show that they're right.", "quantities": [{"quantity": "barrier for hopping, in the easiest direction, in eV", "methods_and_checks": ["Plane-wave PAW in the DFT code. Sites and paths were searched on a learned potential that was corrected to each member's first method, and were converged in every semilocal one, while any hybrid's values are single points. A barrier for hopping is the highest saddle on the lowest route that was found from the adatom's lowest site to a copy of it, less that site's energy. On flat faces, mostly of metals, r²SCAN+rVV10's barriers have a median error of 26% against 87 measurements, which misses our mark of 20%. No strained, capped, alloyed or partly covered metal was among them."], "members": [{"member": "Co", "r²SCAN+rVV10": 0.118, "PBEsol": 0.122, "RPBE": 0.104}, {"member": "Cu", "r²SCAN+rVV10": 0.109, "PBEsol": 0.112, "RPBE": 0.09}, {"member": "Mo", "note": "Its own record lists a doubt.", "r²SCAN+rVV10": 0.106, "PBEsol": 0.059, "RPBE": 0.065}, {"member": "Ru", "r²SCAN+rVV10": 0.085, "PBEsol": 0.097, "RPBE": 0.074}, {"member": "Pd", "r²SCAN+rVV10": 0.111, "PBEsol": 0.114, "RPBE": 0.091}, {"member": "W", "r²SCAN+rVV10": 0.134, "PBEsol": 0.1, "RPBE": 0.177}], "agreement": {"margin": 0.02, "all methods": {"on_each_member's_sign": {"agree": 6, "disagree": 0}, "on_each_pair's_order": {"agree": 2, "disagree": 2, "too_close_to_tell": 11}}, "PBEsol against r²SCAN+rVV10": {"on_each_member's_sign": {"agree": 6, "disagree": 0}, "on_each_pair's_order": {"agree": 2, "disagree": 1, "too_close_to_tell": 12}, "mean_difference": -0.00983, "mean_absolute_difference_as_percent_of_the_mean_size": 15.5, "mean_absolute_difference_in_changes_between_members_as_percent_of_their_mean_size": null}, "RPBE against r²SCAN+rVV10": {"on_each_member's_sign": {"agree": 6, "disagree": 0}, "on_each_pair's_order": {"agree": 5, "disagree": 0, "too_close_to_tell": 10}, "mean_difference": -0.0103, "mean_absolute_difference_as_percent_of_the_mean_size": 22.3, "mean_absolute_difference_in_changes_between_members_as_percent_of_their_mean_size": null}}}, {"quantity": "adsorption energy, in eV", "methods_and_checks": ["Plane-wave PAW in the DFT code. Sites and paths were searched on a learned potential that was corrected to each member's first method, and were converged in every semilocal one, while any hybrid's values are single points. An adsorption energy is from the clean slab and the free atom, and is negative where the atom binds. Against 26 measured adsorption energies of metal atoms, nearly all on metals, r²SCAN+rVV10's median error is 26% (0.53 eV; always guessing the measured median gives 15%), and it binds too strongly in 21. That misses our mark of 10%."], "members": [{"member": "Co", "r²SCAN+rVV10": -3.64, "PBEsol": -3.883, "RPBE": -2.848}, {"member": "Cu", "r²SCAN+rVV10": -3.261, "PBEsol": -3.197, "RPBE": -2.366}, {"member": "Mo", "note": "Its own record lists a doubt.", "r²SCAN+rVV10": -3.346, "PBEsol": -4.028, "RPBE": -2.853}, {"member": "Ru", "r²SCAN+rVV10": -3.989, "PBEsol": -4.457, "RPBE": -3.212}, {"member": "Pd", "r²SCAN+rVV10": -3.205, "PBEsol": -3.152, "RPBE": -2.158}, {"member": "W", "r²SCAN+rVV10": -4.735, "PBEsol": -5.613, "RPBE": -4.28}], "agreement": {"margin": 0.02, "all methods": {"on_each_member's_sign": {"agree": 6, "disagree": 0}, "on_each_pair's_order": {"agree": 14, "disagree": 1}}, "PBEsol against r²SCAN+rVV10": {"on_each_member's_sign": {"agree": 6, "disagree": 0}, "on_each_pair's_order": {"agree": 14, "disagree": 1}, "mean_difference": -0.359, "mean_absolute_difference_as_percent_of_the_mean_size": 10.8, "mean_absolute_difference_in_changes_between_members_as_percent_of_their_mean_size": 70.5}, "RPBE against r²SCAN+rVV10": {"on_each_member's_sign": {"agree": 6, "disagree": 0}, "on_each_pair's_order": {"agree": 14, "disagree": 0, "too_close_to_tell": 1}, "mean_difference": 0.743, "mean_absolute_difference_as_percent_of_the_mean_size": 20.1, "mean_absolute_difference_in_changes_between_members_as_percent_of_their_mean_size": 41.3}}}]}